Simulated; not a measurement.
{"material": "amorphous Ta₁O₁.₅₂N₀.₆₅ on Si₃Ge", "family": "amorphous insulators on silicon, germanium and other cubic channels", "design": {"channel": "Si3Ge", "host": "Ta", "guest": null, "share": 0.4, "nitrogen": 0.3}, "what": "one periodic stack of amorphous Ta₁O₁.₅₂N₀.₆₅ and Si₃Ge(001), with two interfaces", "formula": "Ta36Ge24N28O64Si64", "method": "A stack is periodic, with two abrupt interfaces on Si₃Ge(001), and has no native oxide, interlayer, hydrogen or fixed charge. The insulator has just enough extra anions to take the electrons of the faces' cut bonds. The channel is an unstrained, ordered cell of eight atoms, and not a random alloy. The insulator was melted and quenched between the faces by the learned potential PET-MAD, with every mass set to 25 u, under restraints that keep the channel whole, its back bonds free of anions, the anions apart and the film unpolarised. Then r²SCAN relaxed it for up to about eight steps at one k-point, with the channel's inner planes held, and lined up the two sides by the potentials at their atoms. The insulator's edges are medians over 6 cells of the glass alone, which PET-MAD quenched and r²SCAN relaxed. They are from PBE0 with 1/ε∞ of exact exchange, in one snapshot of PET-MAD's zero-point and 300 K vibrations. The channel's edges are HSE06's at r²SCAN's lattice, with the valence edge raised as spin–orbit coupling raises r²SCAN's. The code is our DFT code, but for the channel's lattice and spin–orbit shift and the glass's ε∞, which are VASP's.", "check_against_measurements": {"summary": "This method failed its check, against internal photoemission from one group on 12 channels and photoemission from seven groups on silicon. Between channels, a change in the insulator's conduction edge over the channel's valence edge was 0.68 eV off (root mean square), where 0.5 was allowed and predicting no change gives 0.70. A change of insulator was 0.69 eV off for electrons, against 0.64, and 0.87 for holes, against 0.92. Without silica, both were about twice as far off as predicting no change. Against internal photoemission, the conduction edges of insulators other than silica lay 0.5 eV too low on silicon, on average, and 0.5 eV too high on germanium. Barriers for holes were 0.7 eV too high on average, and Al₂O₃'s and HfO₂'s on silicon 0.9 to 2.3 eV too high. Nine of the alloy channels weren't compared, SiGe among them. The channel's gap, which the barrier for electrons subtracts, is unchecked, as are the density, the permittivity and the bonds.", "properties": {}}, "caveats": ["The potential feels no long-range field, and it sets where the ions near the interface end up, and so the interface's dipole. Melting eight pairs again in r²SCAN moved their mean barriers by up to 0.7 eV, and the standard errors leave that out.", "A stack has a gap if r²SCAN gives it over 0.3 eV at its one k-point. The others are averaged in, and the mean is unsound if they are the majority.", "By our own rule, a cell is partly crystallised if its cations' strongest Bragg peak is over half a perfect crystal's. Glassy ones have 0.15 to 0.4 of it, and some lie between.", "The hybrid's gaps of these glasses can miss those of real films by about 2 eV either way. Silica's is 9.9 eV against a measured 8.9 (Afanas'ev and Stesmans, 2000)."], "against_photoemission": "This very pair wasn't compared. In the check's Ta₂O₅ on Si, the barrier for holes is 0.53 eV above one group's measured value. Nitrogen moves the valence edge, and this design may miss by another amount.", "this_stack": {"electron_barrier_ev": -0.053, "hole_barrier_ev": 2.952, "r2scan_gap_at_one_k_point_ev": 0.155}, "mean_of_all_stacks": {"electron_barrier_ev": 0.237, "hole_barrier_ev": 2.66, "percent_with_a_gap": 80.0}, "partly_crystallised": false, "strongest_bragg_peak_of_the_cations": 0.346, "mean_atom_of_the_channel_faces": {"bonds_to_insulator_anions": 2.062, "bonds_to_insulator_cations": 0.062, "bonds_along_the_face": 0.0, "share_with_under_four_bonds": 0.0}, "largest_force_left_ev_angstrom": 0.125, "quench_ps": 13.8, "structure_from_learned_potential": {"lattice_angstrom": [[10.99, 0.0, 0.0], [0.0, 10.99, 0.0], [0.0, 0.0, 30.93]], "sites_fractional": [["Si", 0.9742, 0.9811, 0.4411], ["Si", 0.2484, 0.2752, 0.4457], ["Si", 0.0103, 0.5382, 0.4436], ["Si", 0.2238, 0.7322, 0.4402], ["Si", 0.5275, 0.0306, 0.4528], ["Si", 0.752, 0.2191, 0.4483], ["Si", 0.4614, 0.4733, 0.4495], ["Si", 0.7667, 0.7775, 0.4459], ["Ge", 0.1122, 0.382, 0.4004], ["Si", 0.377, 0.132, 0.4065], ["Ge", 0.1202, 0.8763, 0.398], ["Si", 0.3756, 0.6237, 0.4017], ["Ge", 0.6259, 0.3701, 0.4088], ["Si", 0.8717, 0.1212, 0.3962], ["Ge", 0.6172, 0.8811, 0.4035], ["Si", 0.8682, 0.6369, 0.3997], ["Si", 0.9975, 0.2497, 0.3553], ["Ge", 0.2561, 0.0058, 0.3575], ["Si", 0.9973, 0.7495, 0.3539], ["Ge", 0.2491, 0.5011, 0.3553], ["Si", 0.5004, 0.251, 0.3585], ["Ge", 0.7451, 0.9958, 0.354], ["Si", 0.4995, 0.7501, 0.3575], ["Ge", 0.7464, 0.4985, 0.3583], ["Si", 0.1236, 0.1264, 0.3109], ["Si", 0.3764, 0.3736, 0.3109], ["Si", 0.1236, 0.6264, 0.3109], ["Si", 0.3764, 0.8736, 0.3109], ["Si", 0.6236, 0.1264, 0.3109], ["Si", 0.8764, 0.3736, 0.3109], ["Si", 0.6236, 0.6264, 0.3109], ["Si", 0.8764, 0.8736, 0.3109], ["Si", 0.9986, 0.0014, 0.2675], ["Si", 0.2514, 0.2486, 0.2675], ["Si", 0.9986, 0.5014, 0.2675], ["Si", 0.2514, 0.7486, 0.2675], ["Si", 0.4986, 0.0014, 0.2675], ["Si", 0.7514, 0.2486, 0.2675], ["Si", 0.4986, 0.5014, 0.2675], ["Si", 0.7514, 0.7486, 0.2675], ["Ge", 0.1236, 0.3736, 0.2231], ["Si", 0.3764, 0.1264, 0.2231], ["Ge", 0.1236, 0.8736, 0.2231], ["Si", 0.3764, 0.6264, 0.2231], ["Ge", 0.6236, 0.3736, 0.2231], ["Si", 0.8764, 0.1264, 0.2231], ["Ge", 0.6236, 0.8736, 0.2231], ["Si", 0.8764, 0.6264, 0.2231], ["Si", 0.9986, 0.2486, 0.1777], ["Ge", 0.2514, 0.0014, 0.1777], ["Si", 0.9986, 0.7486, 0.1777], ["Ge", 0.2514, 0.5014, 0.1777], ["Si", 0.4986, 0.2486, 0.1777], ["Ge", 0.7514, 0.0014, 0.1777], ["Si", 0.4986, 0.7486, 0.1777], ["Ge", 0.7514, 0.5014, 0.1777], ["Si", 0.1236, 0.1264, 0.1333], ["Si", 0.3764, 0.3736, 0.1333], ["Si", 0.1236, 0.6264, 0.1333], ["Si", 0.3764, 0.8736, 0.1333], ["Si", 0.6236, 0.1264, 0.1333], ["Si", 0.8764, 0.3736, 0.1333], ["Si", 0.6236, 0.6264, 0.1333], ["Si", 0.8764, 0.8736, 0.1333], ["Si", 0.0023, 0.005, 0.0881], ["Si", 0.2505, 0.2459, 0.0895], ["Si", 0.0079, 0.4949, 0.0937], ["Si", 0.2605, 0.7458, 0.0864], ["Si", 0.5084, 0.9931, 0.0895], ["Si", 0.7498, 0.2484, 0.0874], ["Si", 0.496, 0.5049, 0.09], ["Si", 0.7458, 0.755, 0.0913], ["Ge", 0.1278, 0.3782, 0.0456], ["Si", 0.3883, 0.1247, 0.0493], ["Ge", 0.1353, 0.8802, 0.0443], ["Si", 0.3996, 0.6322, 0.0383], ["Ge", 0.6181, 0.3793, 0.0463], ["Si", 0.8882, 0.1378, 0.0414], ["Ge", 0.624, 0.866, 0.0395], ["Si", 0.886, 0.6296, 0.058], ["Si", 0.9744, 0.2994, 0.9981], ["Ge", 0.2766, 0.0034, 0.9978], ["Si", 0.997, 0.7484, 0.0109], ["Ge", 0.2833, 0.4724, 0.9987], ["Si", 0.482, 0.2624, 0.0028], ["Ge", 0.7926, 0.9768, 0.9994], ["Si", 0.5676, 0.6975, 0.9831], ["Ge", 0.7655, 0.512, 0.0113], ["Ta", 0.6492, 0.1748, 0.7781], ["O", 0.9698, 0.8967, 0.6137], ["O", 0.9216, 0.6974, 0.5587], ["Ta", 0.3703, 0.465, 0.7395], ["O", 0.3987, 0.0156, 0.6527], ["O", 0.434, 0.7209, 0.551], ["N", 0.0377, 0.6041, 0.6654], ["O", 0.9471, 0.3661, 0.6833], ["O", 0.8361, 0.8625, 0.734], ["O", 0.1145, 0.6038, 0.5787], ["O", 0.3483, 0.3832, 0.7952], ["O", 0.7374, 0.935, 0.6523], ["Ta", 0.5408, 0.6797, 0.8949], ["Ta", 0.965, 0.8289, 0.7738], ["Ta", 0.0264, 0.7263, 0.6161], ["Ta", 0.4027, 0.7097, 0.8113], ["O", 0.2236, 0.1292, 0.9651], ["N", 0.4582, 0.2626, 0.6322], ["O", 0.6447, 0.6465, 0.5809], ["Ta", 0.6695, 0.4608, 0.8403], ["Ta", 0.3486, 0.2321, 0.8242], ["O", 0.6208, 0.1032, 0.88], ["Ta", 0.8493, 0.0258, 0.6048], ["N", 0.7185, 0.3671, 0.6534], ["N", 0.4386, 0.8, 0.8698], ["O", 0.7329, 0.0631, 0.8104], ["O", 0.6066, 0.4082, 0.5636], ["O", 0.9427, 0.0005, 0.8512], ["O", 0.3939, 0.4917, 0.5962], ["O", 0.2377, 0.6918, 0.8117], ["O", 0.1719, 0.3295, 0.6377], ["N", 0.349, 0.3109, 0.7034], ["N", 0.6049, 0.1507, 0.7123], ["Ta", 0.542, 0.2293, 0.909], ["N", 0.3679, 0.2348, 0.8875], ["O", 0.8749, 0.8784, 0.4554], ["N", 0.2077, 0.7246, 0.9064], ["O", 0.2003, 0.4604, 0.9429], ["O", 0.9428, 0.1176, 0.5663], ["Ta", 0.7577, 0.7512, 0.5515], ["O", 0.1597, 0.2392, 0.4855], ["N", 0.3641, 0.3374, 0.9774], ["O", 0.7773, 0.9808, 0.9398], ["O", 0.3411, 0.9182, 0.9536], ["O", 0.7599, 0.9186, 0.5655], ["O", 0.8468, 0.7055, 0.6398], ["O", 0.7033, 0.1491, 0.6031], ["Ta", 0.9674, 0.2894, 0.7652], ["O", 0.864, 0.3934, 0.9903], ["Ta", 0.3646, 0.8656, 0.5269], ["Ta", 0.2259, 0.2701, 0.9335], ["N", 0.4492, 0.6205, 0.7595], ["Ta", 0.1786, 0.677, 0.697], ["N", 0.8622, 0.2489, 0.4858], ["O", 0.6404, 0.1267, 0.464], ["N", 0.7126, 0.6347, 0.9748], ["O", 0.492, 0.5763, 0.8465], ["O", 0.2087, 0.5463, 0.7467], ["Ta", 0.0553, 0.2141, 0.6695], ["N", 0.4687, 0.9668, 0.4972], ["O", 0.354, 0.374, 0.4606], ["N", 0.0776, 0.5494, 0.8551], ["O", 0.4199, 0.8668, 0.7843], ["Ta", 0.0975, 0.6011, 0.9219], ["O", 0.4732, 0.6195, 0.9459], ["O", 0.8813, 0.4873, 0.5986], ["Ta", 0.2516, 0.9511, 0.6298], ["O", 0.7818, 0.581, 0.7048], ["O", 0.0436, 0.348, 0.5506], ["Ta", 0.001, 0.199, 0.5135], ["O", 0.9565, 0.5176, 0.4929], ["Ta", 0.0878, 0.5966, 0.7952], ["Ta", 0.3279, 0.39, 0.645], ["N", 0.1805, 0.7867, 0.6439], ["N", 0.835, 0.4161, 0.8475], ["O", 0.254, 0.9473, 0.8369], ["N", 0.054, 0.7211, 0.7417], ["O", 0.6129, 0.7442, 0.704], ["N", 0.7222, 0.7275, 0.4949], ["O", 0.1422, 0.9858, 0.9014], ["Ta", 0.9941, 0.5073, 0.5525], ["O", 0.8496, 0.1875, 0.8974], ["N", 0.5652, 0.1874, 0.9661], ["N", 0.6904, 0.5741, 0.7922], ["N", 0.8905, 0.8382, 0.9855], ["O", 0.9563, 0.4626, 0.9138], ["O", 0.7538, 0.8556, 0.8764], ["Ta", 0.8949, 0.5877, 0.8629], ["O", 0.6211, 0.3206, 0.8075], ["O", 0.4764, 0.1464, 0.8003], ["N", 0.2759, 0.9493, 0.5715], ["N", 0.0777, 0.2045, 0.7286], ["Ta", 0.7632, 0.2244, 0.6871], ["N", 0.7986, 0.2516, 0.7481], ["Ta", 0.6207, 0.5856, 0.7389], ["O", 0.0754, 0.6499, 0.9822], ["Ta", 0.4383, 0.1564, 0.6886], ["O", 0.1487, 0.08, 0.6468], ["N", 0.9377, 0.702, 0.8148], ["O", 0.5457, 0.4369, 0.7232], ["Ta", 0.2752, 0.9501, 0.7688], ["O", 0.1263, 0.6271, 0.4542], ["O", 0.0379, 0.2734, 0.9507], ["Ta", 0.7951, 0.777, 0.9361], ["Ta", 0.5064, 0.5622, 0.5572], ["O", 0.2494, 0.8293, 0.726], ["O", 0.4922, 0.5285, 0.4978], ["O", 0.9798, 0.2223, 0.8198], ["Ta", 0.779, 0.0237, 0.876], ["O", 0.2599, 0.7966, 0.4858], ["N", 0.8956, 0.1339, 0.6591], ["O", 0.342, 0.0675, 0.7316], ["O", 0.3149, 0.5443, 0.6788], ["Ta", 0.7608, 0.7988, 0.6835], ["Ta", 0.2838, 0.8714, 0.8975], ["Ta", 0.8777, 0.5103, 0.6606], ["O", 0.0888, 0.9512, 0.783], ["Ta", 0.105, 0.063, 0.8491], ["O", 0.6029, 0.3837, 0.8944], ["Ta", 0.6193, 0.2968, 0.6083], ["Ta", 0.9593, 0.3076, 0.884], ["N", 0.9331, 0.692, 0.9132], ["O", 0.0047, 0.4543, 0.7724], ["O", 0.2227, 0.1377, 0.802], ["O", 0.7102, 0.6189, 0.88], ["O", 0.023, 0.0419, 0.4855], ["O", 0.6031, 0.7988, 0.9413], ["N", 0.1278, 0.2287, 0.8785]]}, "structure_after_r2scan": {"lattice_angstrom": [[10.99, 0.0, 0.0], [0.0, 10.99, 0.0], [0.0, 0.0, 30.93]], "sites_fractional": [["Si", 0.9712, 0.9767, 0.44], ["Si", 0.247, 0.2718, 0.4449], ["Si", 0.0113, 0.5334, 0.4412], ["Si", 0.2222, 0.727, 0.4389], ["Si", 0.5236, 0.0278, 0.4518], ["Si", 0.7472, 0.2146, 0.4469], ["Si", 0.4576, 0.4706, 0.4478], ["Si", 0.7663, 0.7735, 0.444], ["Ge", 0.1113, 0.3769, 0.3997], ["Si", 0.375, 0.1299, 0.4064], ["Ge", 0.1198, 0.8745, 0.3982], ["Si", 0.3746, 0.6218, 0.401], ["Ge", 0.6239, 0.3691, 0.4091], ["Si", 0.8701, 0.1187, 0.396], ["Ge", 0.6147, 0.8783, 0.4037], ["Si", 0.8686, 0.6337, 0.3989], ["Si", 0.9951, 0.2467, 0.3545], ["Ge", 0.2554, 0.0046, 0.357], ["Si", 0.9968, 0.7487, 0.3535], ["Ge", 0.2474, 0.4994, 0.3547], ["Si", 0.4988, 0.2494, 0.3583], ["Ge", 0.7435, 0.9936, 0.3536], ["Si", 0.4983, 0.7485, 0.3567], ["Ge", 0.7453, 0.4968, 0.3578], ["Si", 0.1236, 0.1264, 0.3109], ["Si", 0.3764, 0.3736, 0.3109], ["Si", 0.1236, 0.6264, 0.3109], ["Si", 0.3764, 0.8736, 0.3109], ["Si", 0.6236, 0.1264, 0.3109], ["Si", 0.8764, 0.3736, 0.3109], ["Si", 0.6236, 0.6264, 0.3109], ["Si", 0.8764, 0.8736, 0.3109], ["Si", 0.9986, 0.0014, 0.2675], ["Si", 0.2514, 0.2486, 0.2675], ["Si", 0.9986, 0.5014, 0.2675], ["Si", 0.2514, 0.7486, 0.2675], ["Si", 0.4986, 0.0014, 0.2675], ["Si", 0.7514, 0.2486, 0.2675], ["Si", 0.4986, 0.5014, 0.2675], ["Si", 0.7514, 0.7486, 0.2675], ["Ge", 0.1236, 0.3736, 0.2231], ["Si", 0.3764, 0.1264, 0.2231], ["Ge", 0.1236, 0.8736, 0.2231], ["Si", 0.3764, 0.6264, 0.2231], ["Ge", 0.6236, 0.3736, 0.2231], ["Si", 0.8764, 0.1264, 0.2231], ["Ge", 0.6236, 0.8736, 0.2231], ["Si", 0.8764, 0.6264, 0.2231], ["Si", 0.9986, 0.2486, 0.1777], ["Ge", 0.2514, 0.0014, 0.1777], ["Si", 0.9986, 0.7486, 0.1777], ["Ge", 0.2514, 0.5014, 0.1777], ["Si", 0.4986, 0.2486, 0.1777], ["Ge", 0.7514, 0.0014, 0.1777], ["Si", 0.4986, 0.7486, 0.1777], ["Ge", 0.7514, 0.5014, 0.1777], ["Si", 0.1236, 0.1264, 0.1333], ["Si", 0.3764, 0.3736, 0.1333], ["Si", 0.1236, 0.6264, 0.1333], ["Si", 0.3764, 0.8736, 0.1333], ["Si", 0.6236, 0.1264, 0.1333], ["Si", 0.8764, 0.3736, 0.1333], ["Si", 0.6236, 0.6264, 0.1333], ["Si", 0.8764, 0.8736, 0.1333], ["Si", 0.0026, 0.0049, 0.0879], ["Si", 0.2498, 0.2453, 0.0889], ["Si", 0.0069, 0.4949, 0.0931], ["Si", 0.2606, 0.7462, 0.0861], ["Si", 0.5073, 0.9929, 0.089], ["Si", 0.7494, 0.2484, 0.0872], ["Si", 0.4973, 0.5025, 0.0897], ["Si", 0.745, 0.7554, 0.091], ["Ge", 0.1227, 0.3744, 0.0439], ["Si", 0.3877, 0.124, 0.0482], ["Ge", 0.1327, 0.8787, 0.0437], ["Si", 0.3974, 0.6284, 0.0375], ["Ge", 0.6164, 0.3771, 0.0445], ["Si", 0.8865, 0.1368, 0.0405], ["Ge", 0.6224, 0.8665, 0.0379], ["Si", 0.8829, 0.6277, 0.0574], ["Si", 0.969, 0.2969, 0.9961], ["Ge", 0.2723, 0.0021, 0.9981], ["Si", 0.9931, 0.7477, 0.011], ["Ge", 0.2806, 0.4677, 0.9994], ["Si", 0.4791, 0.2603, 0.0007], ["Ge", 0.7906, 0.9768, 0.9994], ["Si", 0.5597, 0.6993, 0.9833], ["Ge", 0.7631, 0.5122, 0.0103], ["Ta", 0.6357, 0.17, 0.7755], ["O", 0.9656, 0.8918, 0.6105], ["O", 0.9176, 0.6922, 0.5555], ["Ta", 0.3543, 0.4579, 0.7376], ["O", 0.3897, 0.0056, 0.6512], ["O", 0.4331, 0.7198, 0.5518], ["N", 0.0261, 0.5962, 0.6633], ["O", 0.9305, 0.3609, 0.68], ["O", 0.8217, 0.8506, 0.732], ["O", 0.1073, 0.5938, 0.5771], ["O", 0.328, 0.3779, 0.7934], ["O", 0.7335, 0.9243, 0.6503], ["Ta", 0.5351, 0.6822, 0.8944], ["Ta", 0.9506, 0.8226, 0.7725], ["Ta", 0.0188, 0.7183, 0.613], ["Ta", 0.3915, 0.7061, 0.8106], ["O", 0.2157, 0.1265, 0.9644], ["N", 0.4426, 0.2541, 0.6296], ["O", 0.6428, 0.6351, 0.5784], ["Ta", 0.659, 0.4584, 0.8375], ["Ta", 0.3278, 0.2278, 0.8235], ["O", 0.6097, 0.0942, 0.8784], ["Ta", 0.8426, 0.0162, 0.6028], ["N", 0.7025, 0.3602, 0.6506], ["N", 0.4278, 0.7977, 0.8686], ["O", 0.7186, 0.0582, 0.8075], ["O", 0.5971, 0.3987, 0.5602], ["O", 0.9295, 0.9936, 0.8479], ["O", 0.3885, 0.4866, 0.5952], ["O", 0.2274, 0.6858, 0.8098], ["O", 0.1573, 0.325, 0.635], ["N", 0.3352, 0.3056, 0.7008], ["N", 0.5907, 0.1443, 0.7097], ["Ta", 0.5326, 0.2257, 0.9055], ["N", 0.3563, 0.2302, 0.8868], ["O", 0.8712, 0.8758, 0.4549], ["N", 0.1993, 0.7193, 0.9059], ["O", 0.1932, 0.4566, 0.9419], ["O", 0.9305, 0.1129, 0.5646], ["Ta", 0.7527, 0.7451, 0.5494], ["O", 0.1582, 0.2342, 0.4848], ["N", 0.3585, 0.3343, 0.9753], ["O", 0.7761, 0.9784, 0.9384], ["O", 0.331, 0.9161, 0.9526], ["O", 0.7517, 0.9137, 0.5633], ["O", 0.8397, 0.7002, 0.6358], ["O", 0.6889, 0.1406, 0.6068], ["Ta", 0.9505, 0.287, 0.7634], ["O", 0.8607, 0.3933, 0.9878], ["Ta", 0.3601, 0.8617, 0.5263], ["Ta", 0.2193, 0.2674, 0.9333], ["N", 0.4315, 0.6156, 0.7576], ["Ta", 0.1649, 0.6698, 0.6954], ["N", 0.8599, 0.2434, 0.4842], ["O", 0.6375, 0.1221, 0.4639], ["N", 0.7043, 0.6339, 0.9734], ["O", 0.4842, 0.5777, 0.8454], ["O", 0.1942, 0.5412, 0.7446], ["Ta", 0.0443, 0.2097, 0.6678], ["N", 0.4644, 0.9621, 0.4968], ["O", 0.3508, 0.372, 0.4603], ["N", 0.0695, 0.5482, 0.8538], ["O", 0.4068, 0.8622, 0.7828], ["Ta", 0.0913, 0.5957, 0.9222], ["O", 0.4663, 0.6212, 0.9447], ["O", 0.8704, 0.4802, 0.5954], ["Ta", 0.2402, 0.9445, 0.6288], ["O", 0.7618, 0.5806, 0.6987], ["O", 0.0397, 0.3409, 0.5498], ["Ta", 0.9979, 0.1916, 0.5116], ["O", 0.9546, 0.5079, 0.49], ["Ta", 0.0753, 0.5917, 0.7941], ["Ta", 0.3145, 0.384, 0.6423], ["N", 0.1701, 0.7775, 0.6422], ["N", 0.8253, 0.414, 0.8452], ["O", 0.2402, 0.9394, 0.8357], ["N", 0.0412, 0.716, 0.7404], ["O", 0.5958, 0.7428, 0.7008], ["N", 0.7187, 0.7216, 0.493], ["O", 0.1291, 0.9789, 0.9002], ["Ta", 0.9878, 0.4983, 0.5497], ["O", 0.8389, 0.1841, 0.8952], ["N", 0.5586, 0.1876, 0.9622], ["N", 0.6753, 0.5692, 0.7878], ["N", 0.8876, 0.8374, 0.9847], ["O", 0.9494, 0.4574, 0.9109], ["O", 0.7395, 0.8506, 0.876], ["Ta", 0.8862, 0.5839, 0.8637], ["O", 0.6148, 0.3169, 0.8046], ["O", 0.4608, 0.1503, 0.7998], ["N", 0.2641, 0.9445, 0.5706], ["N", 0.0639, 0.2065, 0.7273], ["Ta", 0.7494, 0.2162, 0.6832], ["N", 0.7833, 0.2474, 0.7443], ["Ta", 0.6006, 0.5841, 0.7355], ["O", 0.068, 0.6492, 0.9809], ["Ta", 0.4255, 0.1488, 0.6859], ["O", 0.139, 0.0747, 0.6466], ["N", 0.929, 0.6985, 0.8152], ["O", 0.529, 0.434, 0.7203], ["Ta", 0.2626, 0.9455, 0.7669], ["O", 0.1266, 0.6211, 0.4536], ["O", 0.03, 0.269, 0.9478], ["Ta", 0.7879, 0.7756, 0.9372], ["Ta", 0.5006, 0.558, 0.5555], ["O", 0.2362, 0.8263, 0.7238], ["O", 0.4878, 0.5295, 0.496], ["O", 0.9667, 0.2204, 0.8182], ["Ta", 0.7675, 0.0176, 0.8752], ["O", 0.2594, 0.7902, 0.485], ["N", 0.8866, 0.1284, 0.6565], ["O", 0.3301, 0.0636, 0.73], ["O", 0.3015, 0.5366, 0.6769], ["Ta", 0.7487, 0.7864, 0.6815], ["Ta", 0.2727, 0.8674, 0.8972], ["Ta", 0.8636, 0.505, 0.6566], ["O", 0.0762, 0.9434, 0.7802], ["Ta", 0.0931, 0.055, 0.8476], ["O", 0.5889, 0.3817, 0.8904], ["Ta", 0.6037, 0.2882, 0.6054], ["Ta", 0.9506, 0.3015, 0.8816], ["N", 0.9221, 0.6859, 0.9138], ["O", 0.9892, 0.4513, 0.7706], ["O", 0.2084, 0.1272, 0.7997], ["O", 0.7016, 0.6136, 0.8765], ["O", 0.0217, 0.0348, 0.4851], ["O", 0.5957, 0.7998, 0.9407], ["N", 0.1208, 0.2215, 0.8757]]}, "definitions": "The barrier for holes is the channel's valence edge less the insulator's, and that for electrons is the insulator's conduction edge less the channel's. By our own rule, the glass's valence edge passes over one filled level for every 20 anions, which in oxides usually puts it 0.2 to 0.7 eV under the highest, and with nitrogen can put it further. Its conduction edge passes over up to as many empty levels that are spread over fewer than ten atoms.", "run_times": ["r²SCAN and HSE06 on the channel's crystal in our DFT code (8 atoms): 120 s on 16 vCPUs (Intel Xeon).", "melt, quench and vibrations of the glass with PET-MAD, 6 runs (98 atoms): 1,614 to 2,679 s each on 4 vCPUs (AMD EPYC).", "r²SCAN relaxation of the glass in our DFT code, 6 runs (98 atoms): 198 to 735 s each on 16 vCPUs (AMD EPYC, Intel Xeon).", "levels of the glass in our DFT code, once with HSE06 and twice with dielectric-dependent PBE0, 6 runs (98 atoms): 195 to 745 s each on 16 vCPUs (AMD EPYC, Intel Xeon).", "melt and quench of the insulator on the channel with PET-MAD, 10 runs (216 atoms): 876 to 1,719 s each on 16 vCPUs (AMD EPYC).", "r²SCAN relaxation of the stack in our DFT code, 10 runs (216 atoms): 180 to 550 s each on 16 vCPUs (AMD EPYC, Intel Xeon)."]}